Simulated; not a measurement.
{"formula": "TbPtGe2", "space_group": "Immm", "property": "plasma frequency and Fermi velocity", "method": {"name": "r²SCAN", "program": "Our DFT code and BoltzTraP2 26.3.1", "known_error": "In our tests on 28 metals, its plasma frequencies missed the measured ones by 13% in the median and were mostly too high, most of all in the magnets Fe and FeSn, at 1.7 and 2.6 times the measured."}, "notes": ["BoltzTraP2 interpolated the bands from 793 irreducible k-points. The sums over the Fermi surface are at 300 K, without spin–orbit coupling. The plasma frequency is Drude's, unscreened. All electrons are taken to have one mean free path λ, which isn't calculated. Correlations that make electrons heavier are left out.", "The remaining notes are on the crystal's structure and ground state.", "Tb is calculated as trivalent, with its 4f electrons held in the core, so their moment and levels are left out. Its PAW file is pslibrary's, regenerated with an added f projector that was set by agreement with VASP.", "The ground state's values with spin–orbit coupling are our DFT code's without it, plus the changes that VASP finds in r²SCAN, since our DFT code can't add it with our PAW files that hold 4f electrons in the core."], "structure": {"cell": {"a": 4.328, "b": 8.7, "c": 16.42}, "sites": [["Tb", "4g", 0, 0.2382, 0], ["Tb", "4i", 0, 0, 0.2011], ["Pt", "8l", 0, 0.2474, 0.3517], ["Ge", "4i", 0, 0, 0.4274], ["Ge", "4j", 0.5, 0, 0.0739], ["Ge", "8l", 0, 0.3496, 0.201]], "relaxed_in": "r²SCAN", "starting_structure": "a measured one from the Crystallography Open Database"}, "values": {"plasma_frequency_eV": 3.43, "rms_fermi_velocity_1e5_m_per_s": 5.64, "resistivity_times_mean_free_path_1e-16_ohm_m2": 25.6, "lowest_plasma_frequency_eV": 2.44, "highest_plasma_frequency_eV": 4.13, "resistivity_times_mean_free_path_along_best_axis_1e-16_ohm_m2": 18.7, "resistivity_times_mean_free_path_along_worst_axis_1e-16_ohm_m2": 44.4}, "ground_state": {"method": "r²SCAN", "program": "our DFT code", "energy_above_hull_meV_per_atom": 0, "magnetic_order_without_4f_moments": "none"}, "notes_on_the_results": {"notes": ["The plasma frequency is 4.13 eV along a, 3.50 along c and 2.44 along b, with a root mean square of 3.43. On their own k-mesh, these sums have 0.27 states per eV and atom at the Fermi level.", "The resistivity times λ is 18.7 × 10⁻¹⁶ Ω m² along a, 24.4 along c and 44.4 along b, with a harmonic mean of 25.6."]}, "run_times": {"this_property": ["Our DFT code, r²SCAN single point with band energies, 7 runs (16 atoms, 135 k-points): from 14 s (bands at 60 k-points) to 54 s (bands at 320 k-points) on 16 vCPUs (AMD EPYC), summing to 4.3 min.", "BoltzTraP2, band interpolation and Boltzmann transport, 4 runs (16 atoms, 6 bands): from 6 s (60 irreducible k-points) to 12 s (793 irreducible k-points) on 4 vCPUs (AMD EPYC), summing to 32 s.", "Together these used 71 vCPU-minutes."]}}